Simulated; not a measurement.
{"formula": "ScIrGe", "space_group": "Pnma", "property": "Mössbauer parameters", "of": {"nucleus": "193Ir"}, "method": {"name": "r²SCAN", "program": "dft", "known_error": "These runs use's own PAW data, which differ from the ground state's."}, "notes": ["Spin–orbit coupling is left out, which can move the gradients at and beside Ir. In our tests it moved some heavy elements' by next to nothing, and Bi's in Bi₂Se₃ by over half."], "structure": {"cell": {"a": 6.491, "b": 4.131, "c": 7.453}, "sites": [["Sc", "4c", 0.0143, 0.25, 0.1895], ["Ir", "4c", 0.1621, 0.25, 0.5576], ["Ge", "4c", 0.283, 0.25, 0.8785]], "relaxed_in": "r²SCAN", "starting_structure": "a calculated one from the Materials Project"}, "values": {"sites": {"Ir": {"isomer_shift_mm_per_s": 0.01, "quadrupole_splitting_mm_per_s": -2.31, "Vzz_1e21_V_per_m2": -14.0, "asymmetry": 0.66, "Vzz_axis": "at 57° to its shortest bond (to Ge)"}}}, "ground_state": {"method": "r²SCAN", "program": "dft", "energy_above_hull_meV_per_atom": 0, "magnetic_order": "none"}, "notes_on_the_results": {"notes": ["The parameters are for atoms at rest. Velocities are for the γ ray of 73 keV. The splitting has the sign of eQVzz, for the ground level's tabulated quadrupole moment Q of +751 mb (Stone, IAEA, INDC(NDS)-0833, 2021).", "By Löwdin's projections in the DFT code, Ir's d orbitals hold 8.09 electrons, and dxy + dx²−y² − (dxz + dyz)/2 − dz² is −0.04, with z along the axis of Vzz. These counts move charge from anions to cations, so they compare only between sites with like neighbours, and to about 0.03 electron. A positive imbalance makes Vzz more positive, but uneven p orbitals, which aren't counted, often outweigh it.", "The isomer shift is against Ir metal, from the density at the nucleus by a straight line that is fitted to the measured shifts of 7 sites. So few sites make the known error itself unsure, and five of them are complex ions, which we calculated in salts of our own choice."]}, "run_times": {"this_property": ["r²SCAN single point with electric field gradients (12 atoms, 924 k-points): 2.5 min on 4 vCPUs (Intel Xeon).", "r²SCAN single point with electric field gradients on a coarser k-mesh as a check (12 atoms, 450 k-points): 24 s on 4 vCPUs (Intel Xeon).", "r²SCAN single point (12 atoms, 450 k-points): 12 s on 16 vCPUs (AMD EPYC).", "Together these used 15 vCPU-minutes."]}}